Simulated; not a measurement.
{"formula": "MoMnCo4", "space_group": "F-43m", "property": "relaxed structure and formation energy", "method": {"name": "r²SCAN", "program": "dft", "known_error": "On magnetic metals in our tests, it missed measured formation enthalpies by 0.08 eV per atom and volumes by 2% on average. Its competing phases and elements may have used any of our builds. Put on one zero, their energies agreed within 0.13 meV per atom in nine of ten, but about one magnetic run in fifty ended in another state."}, "notes": ["A learned potential took the relaxation's first steps, and DFT finished it. No distortion of lower symmetry was looked for, except any that an order of spins or orbitals brings, so the crystal may be unstable against one.", "The hull is built from a list of measured and predicted phases of these elements, in the same method. Most of those were relaxed by a learned potential and then loosely by DFT, which in a few left the potential's cell as it was.", "In our tests the cohesive energies of 22 transition metals missed by 0.4 eV per atom on average, and a compound carries its elements' errors in proportion.", "The states at the Fermi level are averaged over about 0.1 eV.", "The formation energy is relative to bcc Mo, antiferromagnetic δ-Mn (lower in r²SCAN than its usual form) and ferromagnetic fcc Co (lower in r²SCAN than its usual form).", "Our list of phases has no other structure of this formula, so none was compared.", "r²SCAN puts the magnetic metals Cr, Fe and Co too low in energy beside many of their compounds, so one that has been made can seem unstable, most of all where that element is among its competing phases. In our tests, the formation energies of CoSb, Co₂P, Zr₂Co, HfCo₂, FeGe, FeSi and Cr₃Si lay about 0.1 to 0.2 eV per atom above measured ones, but those of Pt's alloys with Cr or Fe (CrPt₃, FePt, FePt₃ and Fe₃Pt) lay about as far below.", "r²SCAN can give a metal moments that are too large, or that the real one lacks, and can choose the wrong order."], "values": {"formation_energy_eV_per_atom": 0.055, "energy_above_hull_meV_per_atom": 130, "cohesive_energy_eV_per_atom": 4.57, "band_gap_eV": 0.0, "states_at_fermi_level_per_eV_per_atom": 0.92, "unenhanced_sommerfeld_coefficient_mJ_per_K2_per_mol_of_atoms": 2.17, "density_g_per_cm3": 8.88, "volume_Å3_per_atom": 12.05, "magnetic_order": "ferrimagnetic", "kind_of_order_is_decided_in_this_method": true, "net_moment_μB_per_formula_unit": 9.33, "dimensions_of_bonding": 3, "is_polar": false, "nearest_neighbours_Å": {"Co–Co": 2.32, "Mn–Co": 2.74, "Mo–Co": 2.74}, "neighbours": {"Mo": "12 Co at 2.74 Å and 4 Mn at 2.86 Å", "Mn": "12 Co at 2.74 Å and 4 Mo at 2.86 Å", "Co": "6 Co (3 at 2.32 and 3 at 2.36 Å), 3 Mn at 2.74 Å and 3 Mo at 2.74 Å [icosahedron]"}, "lowest_mixture_of_other_formulas": [{"formula": "MnCo2", "space_group": "Cmmm", "share_of_atoms": 0.5, "formation_energy_eV_per_atom": -0.151, "structure_is_from": "our own calculations"}, {"formula": "Co", "share_of_atoms": 0.333}, {"formula": "Mo", "share_of_atoms": 0.167}], "energy_above_that_mixture_meV_per_atom": 130}, "structure": {"cell": {"a": 6.613}, "sites": [["Mo", "4a", 0, 0, 0], ["Mn", "4c", 0.25, 0.25, 0.25], ["Co", "16e", 0.6239, 0.6239, 0.6239]], "relaxed_in": "r²SCAN", "before_relaxation": {"source": "a calculated one from the Alexandria database", "space_group": "F-43m", "cell": {"a": 6.591}, "sites": [["Mo", "4a", 0, 0, 0], ["Mn", "4c", 0.25, 0.25, 0.25], ["Co", "16e", 0.6244, 0.6244, 0.6244]]}}, "run_times": {"relaxation_and_ground_state": ["The learned potential PET-OMat, first guess at the structure, which DFT may not use (6 atoms): 7 s on 4 vCPUs (AMD EPYC).", "r²SCAN single point, 2 runs (6 atoms, spin-polarised): 16 s (5×5×5 k-mesh) and 28 s (9×9×9 k-mesh, light settings) on 4 vCPUs (Intel Xeon).", "r²SCAN relaxation (6 atoms, 8×8×8 k-mesh, spin-polarised, 6 steps): 24 s on 4 vCPUs (Intel Xeon).", "r²SCAN relaxation, 3 runs (12 atoms, 256 k-points, spin-polarised): from 16 s to 29 s (both of those: 7 steps) on 16 vCPUs, summing to 61 s.", "r²SCAN single point, 9 runs (spin-polarised): from 13 s (6 atoms, 9×9×9 k-mesh, light settings) to 68 s (12 atoms, 432 k-points, light settings) on 4 vCPUs (Intel Xeon), summing to 5.3 min.", "r²SCAN single point, 5 runs (12 atoms, spin-polarised): from 10 s to 28 s (both of those: 432 k-points, light settings) on 16 vCPUs, summing to 82 s.", "r²SCAN single point with band energies (6 atoms, 11×11×11 k-mesh, bands at 108 k-points, spin-polarised): 50 s on 4 vCPUs (Intel Xeon).", "Together these used 68 vCPU-minutes."]}}